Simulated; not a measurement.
{"formula": "SiO2", "space_group": "Fd-3m", "property": "quasiparticle band gap", "method": {"name": "G₀W₀ from r²SCAN, without phonons or spin–orbit coupling", "program": "dft", "known_error": "In our tests on 11 crystals to which it gave over 7 eV, G₀W₀ from r²SCAN missed the measured band gap by 0.45 eV on average and by up to 0.9, and was too wide in all five oxides and too narrow in three of four fluorides."}, "notes": ["Excitons absorb light below this gap: by some tens of meV in a covalent semiconductor, by up to several tenths of an eV in an oxide, and by 1 to 4 eV where molecular ions or separate groups, such as NO₂⁻ or VO₄³⁻, hold them.", "The DFT code gives the quasiparticle levels, and our own scripts extrapolate them in plane waves and k-points and interpolate them onto a denser mesh of k-points."], "caution": "Some of these results are doubtful; see the notes after them.", "values": {"band_gap_eV": 9.31, "gap_type": "direct, or nearly so", "valence_top_at": "Γ", "conduction_bottom_at": "Γ", "least_direct_gap_eV": 9.31, "numerical_error_eV": 0.08, "quasiparticle_weight_at_valence_top": 0.83, "quasiparticle_weight_at_conduction_bottom": 0.9, "gap_between_the_same_states_in_r²SCAN_eV": 6.05, "gap_between_the_same_states_with_bare_exchange_eV": 14.9}, "measured": ["Measured on SiO2 (phase not stated): band gap 9.0 eV (indirect).", "Measured on SiO2 (amorphous): band gap 8.9 eV (approximate).", "Measured on SiO2 (P42/mnm): optical gap 8.75 eV (single crystal, 290 K, optical absorption threshold)."], "structure": {"origin_choice": 2, "cell": {"a": 7.401}, "sites": [["Si", "8a", 0.125, 0.125, 0.125], ["O", "16c", 0, 0, 0]], "relaxed_in": "r²SCAN", "starting_structure": "a calculated one from the Materials Project"}, "ground_state": {"method": "r²SCAN", "program": "dft", "energy_above_hull_meV_per_atom": 25, "band_gap_eV": 6.05, "magnetic_order": "none"}, "notes_on_the_results": {"notes": ["Those differ slightly, which adds to the error of any difference between the runs, and can by itself fail a check.", "Other k-points, in another valley or along a flat band, lie so near an edge in energy that whether the gap is direct is too close to tell. Taken at face value, the valence band is about as high at L as at Γ.", "On 64 k-points, with the screening and the empty bands cut off at 100 eV, G₀W₀'s gap is an unconverged 8.52 eV. Extrapolating the mesh, from 27 and 64 points, changes that by −0.01 eV. Extrapolating the basis, by runs with harder PAW files and cutoffs of up to 400 eV on a coarser mesh, and by a remainder that is fitted to higher cutoffs in small cells, changes it by +0.80 eV. The numerical error is about ±0.08 eV, mostly from the basis.", "Leaving out phonons usually makes so wide a gap wider than the real one, but G₀W₀ itself can fall short here, and the two errors then partly cancel: against measured gaps with the phonons' narrowing removed, G₀W₀ from r²SCAN was 0.3 eV too narrow in MgO and 0.9 in LiF.", "The remaining notes are on the crystal's structure and ground state.", "The crystal lies 25 meV per atom above another structure of this formula, a measured one (COD 9005017) in space group P3_221."]}, "run_times": {"this_property": ["G₀W₀@r²SCAN quasiparticle energies with their ground state, 3 runs (6 atoms, 246 bands, 100 eV screening cutoff): from 6 s (2×2×2 k-mesh) to 10 s (4×4×4 k-mesh) on 4 vCPUs (AMD EPYC), summing to 23 s.", "G₀W₀@r²SCAN quasiparticle energies with their ground state, 3 runs (6 atoms, 2×2×2 k-mesh): from 25 s (504 bands, 165 eV screening cutoff) to 14 min (1,857 bands, 400 eV screening cutoff) on 4 vCPUs (AMD EPYC), summing to 15 min.", "r²SCAN single point with band energies (6 atoms, 5×5×5 k-mesh, bands at 3 k-points): 4 s on 4 vCPUs (AMD EPYC).", "Together these used 63 vCPU-minutes."]}}